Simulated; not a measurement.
{"formula": "CuFeRhO4", "space_group": "C222_1", "property": "relaxed structure and formation energy", "method": {"name": "r²SCAN+U (U = 2.5 eV on Fe)", "program": "dft", "known_error": "On oxides and halides with a U in our tests, it missed measured formation enthalpies by 0.03 eV per atom and volumes by 1% on average. Its competing phases and elements may have used any of our builds. Put on one zero, their energies agreed within 0.13 meV per atom in nine of ten, but about one magnetic run in fifty ended in another state."}, "notes": ["A learned potential took the relaxation's first steps, and DFT finished it. No distortion of lower symmetry was looked for, except any that an order of spins or orbitals brings, so the crystal may be unstable against one.", "The hull is built from a list of measured and predicted phases of these elements, in the same method. Most of those were relaxed by a learned potential and then loosely by DFT, which in a few left the potential's cell as it was.", "The energies of the metals with a U, and of O₂, F₂ and Cl₂, each have a shift that is fitted to measured formation enthalpies.", "A label such as Cu1 counts that element's sites, in the structure's order.", "The formation energy is relative to fcc Cu, Fe's fitted energy, fcc Rh and O₂'s fitted energy.", "Our list of phases has no other structure of this formula, so none was compared.", "r²SCAN binds monovalent Cu in oxides too weakly against divalent Cu and the metal, by about 0.1 eV for each Cu atom in our test against measurement. So it makes Cu₂O unstable against CuO and Cu, though the real one is stable.", "r²SCAN+U can choose the wrong magnetic order, or give one to a crystal that really has none."], "caution": "Some of these results are doubtful; see the notes after them.", "structure": {"cell": {"a": 7.869, "b": 8.682, "c": 8.704}, "sites": [["Cu", "4a", 0.2455, 0, 0], ["Cu", "4b", 0, 0.2465, 0.25], ["Fe", "8c", 0.1228, 0.3773, 0.8769], ["Rh", "8c", 0.1277, 0.1274, 0.6251], ["O", "8c", 0.1139, 0.3895, 0.1087], ["O", "8c", 0.1208, 0.1072, 0.3917], ["O", "8c", 0.1307, 0.1444, 0.8586], ["O", "8c", 0.1329, 0.3624, 0.643]], "relaxed_in": "r²SCAN+U (U = 2.5 eV on Fe)", "before_relaxation": {"source": "a calculated one from the Open Quantum Materials Database", "space_group": "P4_122", "cell": {"a": 6.091, "c": 8.074}, "sites": [["Cu", "4c", 0.2534, 0.2534, 0.375], ["Fe", "4a", 0, 0.247, 0], ["Rh", "4b", 0.5, 0.2468, 0], ["O", "8d", 0.0256, 0.2474, 0.7498], ["O", "8d", 0.2473, 0.4685, 0.0028]]}}, "values": {"formation_energy_eV_per_atom": -1.166, "energy_above_hull_meV_per_atom": 41, "band_gap_eV": 0.14, "gap_is_direct": false, "least_direct_gap_eV": 0.17, "density_g_per_cm3": 6.4, "volume_Å3_per_atom": 10.62, "magnetic_order": "ferrimagnetic", "kind_of_order_is_decided_in_this_method": true, "net_moment_μB_per_formula_unit": 4.0, "dimensions_of_bonding": 3, "is_polar": false, "nearest_neighbours_Å": {"Cu–O": 1.96, "Fe–O": 2.02, "Rh–O": 2.04}, "neighbours": {"Cu1 and Cu2": "4 O at 1.96 to 1.98 Å [CuO₄ tetrahedron, angles 102 to 126°]", "Fe": "6 O (2 at 2.02, 3 at 2.03 and 1 at 2.04 Å) [FeO₆ octahedron, angles 82 to 98°]", "Rh": "6 O (5 at 2.04 and 1 at 2.05 Å) [RhO₆ octahedron, angles 81 to 99°]", "O1 and O4": "1 Cu at 1.96 to 1.97 Å, 2 Fe at 2.02 to 2.04 Å and 1 Rh at 2.04 to 2.05 Å", "O2 and O3": "1 Cu at 1.97 to 1.98 Å, 1 Fe at 2.03 Å and 2 Rh at 2.04 Å"}, "shortest_distances_of_other_pairs_Å": {"Fe–Rh": 2.92, "Fe–Fe": 2.93, "Rh–Rh": 2.96, "Cu–Rh": 3.31, "Cu–Fe": 3.33, "Cu–Cu": 3.61}, "lowest_mixture_of_other_formulas": [{"formula": "CuRh2O4", "space_group": "Pnma", "share_of_atoms": 0.5, "formation_energy_eV_per_atom": -0.956, "structure_is_by_analogy": true}, {"formula": "Fe2O3", "space_group": "R-3c", "share_of_atoms": 0.357, "formation_energy_eV_per_atom": -1.703, "structure_is_from": "the Materials Project"}, {"formula": "CuO", "space_group": "C2/c", "share_of_atoms": 0.143, "formation_energy_eV_per_atom": -0.845, "structure_is_from": "the Materials Project"}], "energy_above_that_mixture_meV_per_atom": 41}, "notes_on_the_results": {"notes": ["The crystal's relaxation began in space group P4_122 with 28 atoms in the primitive cell, and didn't keep that symmetry.", "Through its 4 O, each Cu shares corners with 6 Fe and 6 Rh. Through its 6 O, Fe shares edges with 2 Fe and 4 Rh, and corners with 6 Cu. Through its 6 O, Rh shares edges with 4 Fe and 2 Rh, and corners with 6 Cu.", "Against the structure on which the magnetic orders were first compared, the lowest one's relaxation strains the crystal by up to 6.2% and shifts atoms by up to 0.17 Å.", "Occupations of the d shells' natural orbitals, out of 1 for each spin, with U = 2.5 eV on Fe: Fe, majority 1.00 × 3, 0.99 × 2 and minority 0.28, 0.27, 0.10 × 2, 0.08.", "The electrons with a U may settle in several states, and this is the lowest that a search found in this cell.", "The band gap runs from the top of the valence bands at the zone-boundary point k = (0, 1, 0) in the minority spin to the bottom of the conduction bands at the zone-boundary point k = (0.5, 0.5, 0) in the other. The least direct gap within one spin lies at a point near k = (0.65, 0, 0). Here k is in the reciprocal axes of the conventional cell.", "The crystal has moments on Cu, which has no U, and in our tests on such compounds so narrow a gap in r²SCAN+U was typically a seventh of HSE06's."]}, "run_times": {"relaxation_and_ground_state": ["The learned potential PET-OMat, first guess at the structure, which DFT may not use (28 atoms): 13 s on 4 vCPUs (AMD EPYC).", "r²SCAN+U single point, 18 runs (28 atoms): from 27 s to 2.2 min (both of those: 36 k-points, spin-polarised) on 4 vCPUs (Intel Xeon), summing to 17 min.", "r²SCAN+U single point, 46 runs (spin-polarised): from 14 s (28 atoms, 64 k-points, light settings) to 2.3 min (28 atoms, 150 k-points) on 16 vCPUs (Intel Xeon), summing to 34 min.", "r²SCAN+U search for the lowest filling of the orbitals, 4 runs (28 atoms, 8 k-points, spin-polarised, light settings): 56 s to 9.6 min each on 4 vCPUs (Intel Xeon), summing to 14 min.", "r²SCAN+U relaxation, 10 runs (28 atoms, spin-polarised): from 74 s (150 k-points, 6 steps) to 11 min (150 k-points, 15 steps) on 16 vCPUs (Intel Xeon), summing to 31 min.", "r²SCAN+U single point, 2 runs (28 atoms, spin-polarised): 2.1 min (64 k-points, light settings) and 3.0 min (36 k-points) on 4 vCPUs (Intel Xeon).", "r²SCAN+U single point, 18 runs (28 atoms, 64 k-points, spin-polarised, light settings): 55 s to 6.2 min each on 16 vCPUs (Intel Xeon), summing to 44 min.", "r²SCAN+U single point with band energies, 3 runs (28 atoms, 150 k-points, spin-polarised): from 63 s (bands at 7 k-points) to 2.2 min (bands at 104 k-points) on 16 vCPUs (Intel Xeon), summing to 5.2 min.", "Together these used 33 vCPU-hours."]}}